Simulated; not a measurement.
{"formula": "K2CdFeCl6", "space_group": "P-1", "property": "magnetic ground state among collinear orders", "method": {"name": "r²SCAN+U+rVV10 (U = 2.5 eV on Fe)", "program": "dft", "known_error": "On oxides and halides with a U in our tests, it told rightly whether a magnet has a net moment or is an antiferromagnet in 158 of 184, missed measured ordered moments by 0.3 μB on average, and gave an order to 10 of 11 that really have none. Its competing phases and elements may have used any of our builds. Put on one zero, their energies agreed within 0.13 meV per atom in nine of ten, but about one magnetic run in fifty ended in another state."}, "notes": ["The moments are spins alone, and a site's is that within a sphere whose radius is about 0.4 of its atom's shortest bond.", "A label such as Cl1 counts that element's sites, in the structure's order.", "In our tests on five chlorides and bromides, the gap in r²SCAN with a U was up to 1.5 eV too narrow.", "With a U, an order of the d orbitals can distort a crystal far more than it really does."], "caution": "Some of these results are doubtful; see the notes after them.", "values": {"magnetic_order": "antiferromagnetic", "kind_of_order_is_decided_in_this_method": true, "net_moment_μB_per_formula_unit": 0.0, "site_moments_μB": {"Fe": [3.59, -3.59], "Cl1": [0.03, -0.03]}, "list_of_orders": [{"order": "the ground state's order (spins opposed in all of the Fe–Fe pairs at 6.90 Å, all at 6.97 Å, all at 7.11 Å and 1/3 at 7.13 Å)", "energy_meV_per_magnetic_atom": -6.4}, {"order": "spins opposed in all of the Fe–Fe pairs at 6.90 Å, all at 6.97 Å, none at 7.11 Å and 2/3 at 7.13 Å", "energy_meV_per_magnetic_atom": -6.0}, {"order": "spins opposed in none of the Fe–Fe pairs at 6.90 Å, none at 6.97 Å, all at 7.11 Å and all at 7.13 Å", "energy_meV_per_magnetic_atom": -5.5}, {"order": "spins opposed in all of the Fe–Fe pairs at 6.90 Å, none at 6.97 Å, all at 7.11 Å and 1/3 at 7.13 Å", "energy_meV_per_magnetic_atom": -4.4}, {"order": "parallel spins", "energy_meV_per_magnetic_atom": 0}]}, "structure": {"cell": {"a": 6.899, "b": 6.961, "c": 7.107, "alpha": 119.03, "beta": 118.76, "gamma": 90.39}, "sites": [["K", "2i", 0.2505, 0.7467, 0.5016], ["Cd", "1a", 0, 0, 0], ["Fe", "1e", 0.5, 0.5, 0], ["Cl", "2i", 0.1944, 0.3203, 0.9947], ["Cl", "2i", 0.2528, 0.2632, 0.5084], ["Cl", "2i", 0.3216, 0.8112, 0.0088]], "relaxed_in": "r²SCAN+U+rVV10 (U = 2.5 eV on Fe)", "starting_structure": "a calculated one from the Alexandria database"}, "ground_state": {"method": "r²SCAN+U+rVV10", "program": "dft", "energy_above_hull_meV_per_atom": 33}, "notes_on_the_results": {"notes": ["By their coarse meshes of k-points, the list's energies can be several meV off.", "The crystal's relaxation began in space group R-3 with 10 atoms in the primitive cell, and didn't keep that symmetry.", "Spins are opposed in all of the Fe–Fe pairs at 6.90 Å and in all at 6.96 Å. The spins form alternating (1 1 −1) layers, 4.9 Å apart. With its spins parallel, the net moment is 4.00 μB per formula unit, which counts the spin outside the spheres too.", "This is the lowest state found from nine collinear starts. The list's distances and energies, per Fe, are from rougher runs with fewer k-points, on the structure relaxed from parallel spins. With the two compared states relaxed and with the full k-points, this state lies 6.4 meV per Fe below parallel spins. The list leaves out further states, from −4.3 up.", "The electrons with a U may settle in several states, and this is the lowest that a search found in this cell. The orbitals with a U have less symmetry than the starting structure, and the atoms were free to follow. A run that starts from free atoms' orbitals, with high parallel spins, ends instead in a metal. That lies 76 meV per atom above the lowest state that a search of the orbitals finds, with both on a starting guess that a learned potential had relaxed and DFT hadn't."]}}